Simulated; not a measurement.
{"formula": "La5Au3", "space_group": "C2/m", "property": "Mössbauer parameters", "of": {"nucleus": "197Au"}, "method": {"name": "r²SCAN", "program": "dft", "known_error": "Those of linear gold(I) were 11 to 38% too small, and those of square-planar gold(III) up to 1.9 mm/s off, most of all where the measured one is near zero. These runs use the DFT code's usual PAW data, as the ground state did."}, "notes": ["The hyperfine field rests on the calculated magnetic order, leaves out its orbital and dipolar parts, which can be as large, and isn't given as a value. It has hardly been tested at this nucleus, and may be several times off.", "Spin–orbit coupling is left out, which can move the gradients at and beside Au. In our tests it moved some heavy elements' by next to nothing, and Bi's in Bi₂Se₃ by over half.", "The gradients are those of the magnetic state, whose order, uneven filling of the orbitals or slight distortion can give a site a gradient or an asymmetry that the structure's symmetry forbids.", "The line was fitted to shifts from −1.47 to +2.45 mm/s, so one outside that range may be further off."], "caution": "The crystal's structure or ground state is in some doubt; see the notes after the results.", "structure": {"cell": {"a": 6.775, "b": 17.295, "c": 8.485, "beta": 104.08}, "sites": [["La", "4i", 0.2484, 0, 0.4658], ["La", "8j", 0.1591, 0.3105, 0.6982], ["La", "8j", 0.2114, 0.1046, 0.8693], ["Au", "4g", 0, 0.2497, 0], ["Au", "4h", 0, 0.1571, 0.5], ["Au", "4i", 0.4064, 0, 0.1686]], "relaxed_in": "r²SCAN", "starting_structure": "a calculated one from the Alexandria database"}, "values": {"sites": {"Au1": {"isomer_shift_mm_per_s": null, "quadrupole_splitting_mm_per_s": 1.97, "Vzz_1e21_V_per_m2": 18.2, "asymmetry": 0.31, "Vzz_axis": "at 70° to its shortest bond (to La)", "contact_hyperfine_field_T": null}, "Au2": {"isomer_shift_mm_per_s": null, "quadrupole_splitting_mm_per_s": -0.87, "Vzz_1e21_V_per_m2": -8.1, "asymmetry": 0.29, "Vzz_axis": "at 65° to its shortest bond (to La)", "contact_hyperfine_field_T": null}, "Au3": {"isomer_shift_mm_per_s": null, "quadrupole_splitting_mm_per_s": 1.42, "Vzz_1e21_V_per_m2": 13.1, "asymmetry": 0.37, "Vzz_axis": "towards a neighbouring La", "contact_hyperfine_field_T": null}}}, "ground_state": {"method": "r²SCAN", "program": "dft", "energy_above_hull_meV_per_atom": 49, "magnetic_order": "ferromagnetic", "kind_of_order_is_decided_in_this_method": false}, "notes_on_the_results": {"notes": ["The parameters are for atoms at rest. Velocities are for the γ ray of 77.3 keV. The splitting has the sign of eQVzz, for the ground level's tabulated quadrupole moment Q of +547 mb (Stone, IAEA, INDC(NDS)-0833, 2021). A site's number counts its element's sites in the structure's order.", "At Au1 the isomer shift comes out as +7.27 mm/s.", "At Au1 the calculation gives a contact hyperfine field of +5.7 T, counted as positive along the crystal's net spin moment.", "At Au2 the isomer shift comes out as +7.01 mm/s.", "At Au2 the calculation gives a contact hyperfine field of +1.9 T, counted as positive along the crystal's net spin moment.", "At Au3 the isomer shift comes out as +6.80 mm/s.", "At Au3 the calculation gives a contact hyperfine field of +1.9 T, counted as positive along the crystal's net spin moment.", "By Löwdin's projections in the DFT code, Au1's d orbitals hold 9.53 electrons, and dxy + dx²−y² − (dxz + dyz)/2 − dz² is −0.04, with z along the axis of Vzz; Au2's d orbitals hold 9.54 electrons, and dxy + dx²−y² − (dxz + dyz)/2 − dz² is −0.03, with z along the axis of Vzz; Au3's d orbitals hold 9.54 electrons, and dxy + dx²−y² − (dxz + dyz)/2 − dz² is +0.02, with z along the axis of Vzz. These counts move charge from anions to cations, so they compare only between sites with like neighbours, and to about 0.03 electron. A positive imbalance makes Vzz more positive, but uneven p orbitals, which aren't counted, often outweigh it.", "The isomer shift is against a source in Pt, from the density at the nucleus by a straight line that is fitted to the measured shifts of 12 sites. It misses those by nearly a fifth of their range, so the shift isn't given as a value.", "The remaining notes are on the crystal's structure and ground state.", "Another structure of this formula, one from Alexandria in space group P6_3/mcm, lies 8 meV per atom below the crystal.", "The magnetic order is undecided, since a rougher run with opposed spins, which are slight within the atomic spheres, ended near or below parallel spins and wasn't followed up. DFT often gives a metal weak moments that the real one lacks, so this one's may not be real."]}, "run_times": {"this_property": ["r²SCAN single point with electric field gradients (16 atoms, 450 k-points, spin-polarised): 6.0 min on 16 vCPUs (Intel Xeon).", "r²SCAN single point with electric field gradients on a coarser k-mesh as a check (16 atoms, 192 k-points, spin-polarised): 4.3 min on 16 vCPUs (Intel Xeon).", "r²SCAN single point, 2 runs (16 atoms, 192 k-points, spin-polarised): 3.2 to 5.1 min each on 16 vCPUs (Intel Xeon).", "Together these used 5.0 vCPU-hours."]}}